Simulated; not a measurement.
{"material": "amorphous SiO₂/largely crystalline HfO₂ with an oxide layer of 75% B and 25% Nb", "family": "dipole layers between amorphous silica and largely crystalline hafnia", "design": {"dopant": "Nb", "codopant": "B", "share": 75}, "added_cations_1e14_per_cm2": {"B": 5.44, "Nb": 1.81}, "method": "Learned potentials made this structure. NEP89 quenched the two films, and PET-MAD relaxed them, and then, with every mass set to 25 u, melted the middle of the stack at 5000 K, held it at 3200 K for 4.5 ps, cooled it to 1400 K in 9 ps and then to 100 K, and relaxed it. r²SCAN at 500 eV (PAW, Γ point, dipole correction) then relaxed it for up to 12 steps, towards 0.12 eV/Å. Atoms tagged 0 stayed where the potentials put them, and those tagged 2 moved as one body. The undoped stacks' and crystalline oxides' values were calculated beforehand in the DFT code, with the same PAW files. A threshold shift is the vacuum step of a blank, which is the same stack with a layer of HfO₂, less this stack's.", "check_against_measurements": "This method missed its check: for six elements, differences between mean shifts were 0.32 V off, where 0.25 was allowed and predicting no change gives 0.44. That supports a large change's direction, and not its size. The other quantities are unchecked. No measured shift was compared for B. No measured shift was compared for Nb.", "limits": "There is no silicon channel, gate metal or fixed charge, and the layer was put at the interface by hand. The potentials have no explicit long-range electrostatics. PET-MAD's energies favour large dipoles more than r²SCAN's do, so it probably exaggerates differences between layers. The slab's free faces can set its gap. The melt's height is fixed by an assumed volume for each oxide, which the added thickness mostly repeats.", "note": "This is one small glass. Its step scatters from glass to glass by 0.6 to 1.2 V, depending on the layer, so only the mean of many is a prediction. A state's shares are as the DFT code divides it among the atoms, and another division would give other shares.", "zero_of_the_shifts": "The blank only adds HfO₂ to HfO₂, which should shift nothing, yet its vacuum step lies 0.26 ± 0.05 V from that of the stack with no layer, for an unknown cause. So the zero of these shifts is unsure by about that much, and those from the blank were mostly more negative than the measured ones. This layer's mean shift is negative from the blank and positive from the stack with no layer, so the calculation doesn't show which way it moves a threshold.", "threshold_shift_of_all_cells_V": {"mean": -0.099, "standard_error": 0.079, "cells": 126, "mean_from_the_stack_with_no_layer": 0.168}, "r2SCAN": {"vacuum_step_hafnia_less_silica_eV": -0.499, "slab_gap_eV": 3.413, "highest_filled_state_shares": {"O": 0.95, "Si": 0.0, "Hf": 0.05, "B": 0.01, "Nb": 0.0}, "lowest_empty_state_shares": {"O": 0.36, "Si": 0.02, "Hf": 0.05, "B": 0.0, "Nb": 0.57}, "threshold_shift_V": -0.467, "largest_force_left_eV_per_angstrom": 1.038, "dopants": {"B": {"effective_coordination_number": 2.79, "oxygen_bond_angstrom": 1.352, "share_of_its_oxygens_on_Si": 0.44, "share_of_its_oxygens_on_Hf": 0.44}, "Nb": {"effective_coordination_number": 4.45, "oxygen_bond_angstrom": 1.899, "share_of_its_oxygens_on_Si": 0.38, "share_of_its_oxygens_on_Hf": 0.5}}, "Si_O_Si_bridges": 41, "oxygens_on_one_Si": 14, "O_O_bonds": 0}, "HSE06_on_that_structure": {"vacuum_step_hafnia_less_silica_eV": -0.565, "slab_gap_eV": 4.503}, "structure_from_the_learned_potentials": {"cell_angstrom": [10.5, 10.5, 29.0], "elements": "O Si Si Si O O O Si O O O O O O O Si O O Si Si O O Si O O Si O O Si O Si O Si O Si O O O Si O O O O O Si Si O O O Si O O O O Si O O Si O O O O O Si O Si O Si Si Si O O O O Hf O O O Hf Hf O Hf O Hf Hf O O Hf O O O O Hf O O O O Hf Hf O O O Hf O O Hf O O O O Hf O Hf Hf O O Hf Hf Hf O O O O O O O O O Hf O O Hf Hf Hf Hf O O O O Hf O O O O O B B Nb O O O O O O B B B O O O O O O Nb B O", "tags": "0001010110010101001110110111000101111000000100001001010101111010110001011212121111122222121211121222222211212221121212112122121111212212112221111111111111111111111111", "positions_angstrom": [[7.743, 0.365, 5.657], [9.655, 6.299, 8.276], [7.18, 1.645, 6.532], [8.109, 7.367, 11.001], [1.966, 5.513, 5.859], [2.818, 4.065, 9.805], [10.245, 7.582, 7.491], [2.508, 9.13, 10.364], [2.084, 0.107, 10.963], [6.762, 8.245, 5.463], [7.498, 1.3, 8.11], [10.012, 0.278, 10.611], [8.402, 5.485, 7.625], [5.724, 10.026, 12.22], [0.429, 5.288, 8.198], [9.421, 10.088, 11.959], [3.124, 0.401, 6.884], [3.268, 7.054, 7.622], [1.82, 7.001, 12.204], [3.758, 5.018, 10.744], [6.582, 7.918, 10.683], [9.973, 4.476, 5.906], [5.369, 8.558, 11.592], [8.026, 8.31, 16.454], [5.882, 6.712, 7.45], [7.672, 6.774, 13.89], [8.989, 8.59, 11.589], [7.219, 10.445, 10.219], [1.796, 0.036, 7.754], [5.55, 1.588, 6.333], [4.544, 6.226, 8.208], [1.552, 7.885, 10.845], [3.195, 3.532, 8.3], [8.972, 6.727, 9.753], [4.217, 2.844, 14.857], [6.168, 2.078, 11.529], [6.69, 5.77, 14.726], [1.057, 1.199, 8.648], [6.973, 10.341, 8.659], [4.412, 6.795, 5.323], [4.245, 4.676, 7.826], [9.366, 8.758, 5.471], [4.045, 2.17, 8.409], [4.891, 4.078, 11.41], [7.913, 9.271, 6.052], [8.308, 4.665, 6.228], [7.144, 5.593, 5.424], [2.264, 9.379, 8.799], [10.039, 3.31, 15.917], [2.872, 6.86, 6.044], [5.365, 10.351, 8.301], [4.511, 6.167, 9.837], [7.734, 9.245, 7.7], [4.042, 8.783, 10.695], [6.051, 6.814, 5.838], [0.879, 2.473, 10.994], [7.751, 3.126, 6.202], [6.792, 0.596, 11.653], [2.66, 8.759, 17.371], [2.334, 8.166, 13.208], [9.179, 6.559, 14.469], [1.903, 3.441, 7.288], [7.794, 6.416, 12.308], [0.908, 4.65, 6.765], [2.836, 5.786, 11.845], [6.124, 4.79, 15.905], [0.64, 10.018, 6.782], [0.274, 8.526, 6.291], [4.538, 0.976, 7.451], [0.903, 1.003, 10.269], [1.712, 7.989, 5.653], [8.191, 0.52, 12.477], [2.626, 2.7, 14.78], [2.307, 5.753, 21.855], [9.61, 1.822, 19.534], [10.28, 2.258, 21.649], [10.428, 9.148, 17.885], [2.308, 9.253, 21.858], [2.756, 2.992, 19.035], [1.269, 2.322, 16.212], [9.052, 7.11, 18.932], [7.758, 4.09, 18.148], [1.223, 3.992, 20.023], [3.774, 9.252, 23.256], [6.438, 0.509, 22.154], [7.553, 2.26, 21.856], [5.026, 5.758, 21.672], [6.438, 7.507, 22.154], [0.87, 6.325, 17.76], [5.069, 0.506, 23.628], [9.329, 4.026, 19.341], [7.884, 4.009, 23.672], [9.701, 7.429, 16.915], [9.932, 3.716, 12.651], [3.742, 4.525, 19.49], [7.551, 9.259, 21.859], [2.191, 3.945, 17.267], [3.774, 2.252, 23.256], [9.03, 2.257, 23.236], [10.323, 7.508, 23.603], [7.882, 0.51, 23.671], [10.279, 5.756, 21.649], [3.773, 5.752, 23.254], [5.025, 9.258, 21.673], [0.824, 7.543, 20.114], [1.679, 10.33, 18.126], [2.626, 7.502, 23.672], [7.844, 2.102, 18.211], [2.626, 4.002, 23.672], [5.069, 7.504, 23.629], [1.194, 0.502, 22.137], [6.242, 5.43, 17.42], [5.245, 5.73, 19.389], [1.194, 4.002, 22.134], [2.622, 1.477, 17.521], [2.625, 0.502, 23.677], [2.539, 5.87, 16.83], [9.03, 5.756, 23.236], [0.068, 5.706, 19.555], [3.638, 10.195, 19.184], [10.324, 4.004, 23.605], [5.653, 7.674, 19.581], [10.321, 0.507, 23.604], [5.069, 4.006, 23.63], [3.948, 6.585, 17.952], [5.026, 2.259, 21.673], [8.651, 0.121, 19.785], [3.195, 9.806, 14.713], [9.71, 8.946, 19.713], [6.634, 4.34, 19.815], [2.308, 2.251, 21.858], [4.542, 8.604, 18.062], [1.193, 7.503, 22.134], [9.03, 9.257, 23.236], [6.61, 1.303, 16.7], [7.553, 5.758, 21.857], [7.341, 8.354, 14.2], [9.112, 5.313, 16.799], [7.884, 7.507, 23.671], [6.438, 4.008, 22.155], [10.279, 9.257, 21.649], [0.96, 0.341, 15.755], [0.87, 0.333, 19.978], [4.893, 2.78, 13.388], [4.596, 4.336, 15.538], [10.429, 6.089, 14.128], [0.123, 3.11, 11.85], [1.267, 9.504, 14.491], [0.518, 6.372, 12.946], [5.155, 8.404, 16.085], [0.214, 1.683, 17.956], [5.593, 0.073, 18.015], [4.954, 1.738, 15.762], [0.47, 5.358, 15.193], [7.517, 9.033, 15.417], [9.982, 4.628, 15.974], [5.298, 2.98, 12.116], [6.994, 3.423, 16.186], [4.541, 1.952, 19.1], [7.301, 10.375, 15.552], [3.183, 6.681, 15.129], [0.065, 10.039, 13.114], [0.487, 8.161, 15.421], [4.114, 8.169, 14.564], [4.568, 0.658, 18.81], [5.028, 7.679, 12.926]]}, "structure_after_r2SCAN": {"cell_angstrom": [10.5, 10.5, 29.0], "elements": "O Si Si Si O O O Si O O O O O O O Si O O Si Si O O Si O O Si O O Si O Si O Si O Si O O O Si O O O O O Si Si O O O Si O O O O Si O O Si O O O O O Si O Si O Si Si Si O O O O Hf O O O Hf Hf O Hf O Hf Hf O O Hf O O O O Hf O O O O Hf Hf O O O Hf O O Hf O O O O Hf O Hf Hf O O Hf Hf Hf O O O O O O O O O Hf O O Hf Hf Hf Hf O O O O Hf O O O O O B B Nb O O O O O O B B B O O O O O O Nb B O", "tags": "0001010110010101001110110111000101111000000100001001010101111010110001011212121111122222121211121222222211212221121212112122121111212212112221111111111111111111111111", "positions_angstrom": [[7.743, 0.365, 5.657], [9.655, 6.299, 8.276], [7.18, 1.645, 6.532], [8.183, 7.315, 10.999], [1.966, 5.513, 5.859], [2.868, 4.044, 9.817], [10.245, 7.582, 7.491], [2.63, 9.097, 10.349], [2.189, 0.076, 10.95], [6.762, 8.245, 5.463], [7.498, 1.3, 8.11], [10.114, 0.153, 10.584], [8.402, 5.485, 7.625], [5.841, 10.056, 12.217], [0.429, 5.288, 8.198], [9.55, 9.987, 11.955], [3.124, 0.401, 6.884], [3.268, 7.054, 7.622], [2.01, 6.854, 12.126], [3.912, 4.948, 10.706], [6.67, 7.902, 10.736], [9.973, 4.476, 5.906], [5.477, 8.564, 11.651], [8.538, 7.934, 16.38], [5.882, 6.712, 7.45], [7.958, 6.509, 13.797], [9.119, 8.494, 11.587], [7.325, 10.373, 10.192], [1.796, 0.036, 7.754], [5.55, 1.588, 6.333], [4.544, 6.226, 8.208], [1.749, 7.792, 10.802], [3.195, 3.532, 8.3], [9.012, 6.715, 9.726], [4.74, 2.574, 14.747], [6.414, 2.055, 11.405], [6.939, 5.524, 14.606], [1.057, 1.199, 8.648], [6.973, 10.341, 8.659], [4.412, 6.795, 5.323], [4.245, 4.676, 7.826], [9.366, 8.758, 5.471], [4.045, 2.17, 8.409], [5.1, 3.998, 11.22], [7.913, 9.271, 6.052], [8.308, 4.665, 6.228], [7.144, 5.593, 5.424], [2.264, 9.379, 8.799], [10.562, 2.9, 15.624], [2.872, 6.86, 6.044], [5.365, 10.351, 8.301], [4.574, 6.165, 9.819], [7.734, 9.245, 7.7], [4.17, 8.791, 10.701], [6.051, 6.814, 5.838], [0.904, 2.384, 11.021], [7.751, 3.126, 6.202], [6.951, 0.557, 11.621], [3.48, 8.5, 16.877], [2.522, 7.947, 13.181], [9.431, 6.134, 14.321], [1.903, 3.441, 7.288], [7.933, 6.248, 12.2], [0.908, 4.65, 6.765], [3.077, 5.675, 11.871], [6.603, 4.504, 15.824], [0.64, 10.018, 6.782], [0.274, 8.526, 6.291], [4.538, 0.976, 7.451], [0.972, 0.936, 10.27], [1.712, 7.989, 5.653], [8.336, 0.441, 12.452], [3.176, 2.295, 14.561], [3.01, 5.356, 21.613], [10.24, 1.602, 19.336], [10.984, 1.86, 21.407], [11.141, 8.714, 17.62], [3.011, 8.856, 21.616], [3.187, 2.623, 18.632], [1.774, 1.953, 15.943], [9.735, 6.774, 18.754], [8.354, 3.801, 17.98], [1.861, 3.678, 19.808], [4.477, 8.855, 23.014], [7.141, 0.112, 21.912], [8.256, 1.863, 21.614], [5.729, 5.361, 21.43], [7.141, 7.11, 21.912], [1.54, 5.968, 17.484], [5.772, 0.109, 23.386], [9.866, 3.726, 19.245], [8.587, 3.612, 23.43], [10.255, 7.043, 16.747], [9.894, 3.697, 12.522], [4.169, 4.344, 18.698], [8.254, 8.862, 21.617], [2.611, 3.548, 16.879], [4.477, 1.854, 23.014], [9.734, 1.86, 22.994], [11.026, 7.11, 23.361], [8.586, 0.113, 23.429], [10.982, 5.359, 21.407], [4.476, 5.355, 23.012], [5.728, 8.86, 21.431], [1.56, 7.146, 19.873], [2.371, 9.882, 17.761], [3.329, 7.104, 23.43], [8.558, 1.817, 17.954], [3.329, 3.605, 23.43], [5.772, 7.106, 23.387], [1.897, 0.105, 21.895], [6.85, 5.159, 17.299], [5.793, 5.403, 19.219], [1.897, 3.605, 21.892], [3.229, 1.076, 17.157], [3.328, 0.105, 23.435], [3.325, 5.426, 16.798], [9.734, 5.359, 22.994], [0.742, 5.383, 19.318], [4.274, 9.84, 18.91], [11.027, 3.607, 23.363], [6.44, 7.312, 19.388], [11.024, 0.11, 23.362], [5.772, 3.609, 23.388], [4.67, 6.496, 17.788], [5.73, 1.862, 21.431], [9.348, -0.157, 19.546], [3.443, 9.682, 14.513], [10.438, 8.696, 19.481], [7.146, 3.946, 19.612], [3.012, 1.854, 21.616], [5.351, 8.356, 17.895], [1.896, 7.106, 21.892], [9.733, 8.86, 22.994], [7.262, 1.046, 16.456], [8.256, 5.36, 21.615], [7.806, 8.098, 14.12], [9.717, 4.898, 16.641], [8.587, 7.11, 23.429], [7.141, 3.611, 21.913], [10.982, 8.86, 21.407], [1.318, -0.031, 15.756], [1.56, -0.192, 19.652], [5.388, 2.973, 13.336], [5.032, 4.002, 15.661], [10.662, 5.742, 13.868], [0.088, 3.032, 11.792], [1.501, 9.277, 14.307], [0.664, 6.173, 12.68], [5.83, 8.317, 15.887], [1.073, 1.67, 17.969], [6.274, -0.067, 17.875], [5.612, 1.416, 15.445], [0.813, 4.96, 14.796], [8.068, 8.702, 15.35], [10.463, 4.229, 15.683], [5.617, 3.008, 12.001], [7.53, 3.165, 16.015], [4.96, 1.679, 18.945], [8.033, 10.083, 15.469], [3.622, 6.398, 15.105], [0.238, 9.971, 13.061], [0.753, 7.879, 15.145], [4.393, 8.058, 14.724], [5.146, 0.403, 18.616], [5.217, 7.712, 13.005]]}, "run_times": ["melt and quench of 2 cells with the learned potential PET-MAD, 64 runs (166 atoms): 2,622 to 7,358 s each on 4 vCPUs (AMD EPYC, Intel Xeon).", "r²SCAN relaxation, 128 runs (166 atoms): 108 to 1,376 s each on 16 vCPUs (AMD EPYC, Intel Xeon).", "HSE06 single point, 4 runs (166 atoms): 600 to 848 s each on 16 vCPUs (AMD EPYC, Intel Xeon)."]}